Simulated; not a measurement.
{"series": "Ni adatoms on θ-TaN(0001), with different endings", "what_changes": "the surface's ending", "about": "These values are gathered from the members' own records, and the series may have further members that aren't given here. A pair of members is compared in the methods that have both. The methods disagree on it if two put it in opposite orders, each by more than any stated margin, and it's otherwise too close to tell if one is within that margin. Signs are counted likewise. A percentage is null where the mean size is within the margin. Agreement between methods doesn't show that they're right.", "quantities": [{"quantity": "barrier for hopping, in the easiest direction, in eV", "methods_and_checks": ["Plane-wave PAW in the DFT code. Sites and paths were searched on a learned potential that was corrected to each member's first method, and were converged in every semilocal one, while any hybrid's values are single points. A barrier for hopping is the highest saddle on the lowest route that was found from the adatom's lowest site to a copy of it, less that site's energy. On flat faces, mostly of metals, r²SCAN+rVV10's barriers have a median error of 26% against 87 measurements, which misses our mark of 20%. Only 9 of them weren't on metals."], "members": [{"member": "bare θ-TaN(0001), ending in Ta", "note": "Its own record lists a doubt.", "rev-vdW-DF2": 0.354, "r²SCAN+rVV10": 0.274, "RPBE": 0.308}, {"member": "θ-TaN(0001), with a full layer of NH in the places of the next N", "note": "Its own record lists a doubt. The search's lowest site opens no bond of the surface's caps. A separate start, with the atom inside one of the surface's bonds to H, ended with one N–H bond open, 0.17 eV higher in rev-vdW-DF2. That is only a local minimum, and other such structures, which can be far lower, weren't sought.", "rev-vdW-DF2": 0.721, "r²SCAN+rVV10": 0.739, "RPBE": 0.584}], "agreement": {"margin": 0.02, "all methods": {"on_each_member's_sign": {"agree": 2, "disagree": 0}, "on_each_pair's_order": {"agree": 1, "disagree": 0}}, "r²SCAN+rVV10 against rev-vdW-DF2": {"on_each_member's_sign": {"agree": 2, "disagree": 0}, "on_each_pair's_order": {"agree": 1, "disagree": 0}, "mean_difference": -0.031, "mean_absolute_difference_as_percent_of_the_mean_size": 9.1, "mean_absolute_difference_in_changes_between_members_as_percent_of_their_mean_size": 26.7}, "RPBE against rev-vdW-DF2": {"on_each_member's_sign": {"agree": 2, "disagree": 0}, "on_each_pair's_order": {"agree": 1, "disagree": 0}, "mean_difference": -0.0915, "mean_absolute_difference_as_percent_of_the_mean_size": 17.0, "mean_absolute_difference_in_changes_between_members_as_percent_of_their_mean_size": 24.8}}}, {"quantity": "adsorption energy, in eV", "methods_and_checks": ["Plane-wave PAW in the DFT code. Sites and paths were searched on a learned potential that was corrected to each member's first method, and were converged in every semilocal one, while any hybrid's values are single points. An adsorption energy is from the clean slab and the free atom, and is negative where the atom binds. Against 26 measured adsorption energies of metal atoms, nearly all on metals, r²SCAN+rVV10's median error is 26% (0.53 eV; always guessing the measured median gives 15%), and it binds too strongly in 21. That misses our mark of 10%."], "members": [{"member": "bare θ-TaN(0001), ending in Ta", "note": "Its own record lists a doubt.", "rev-vdW-DF2": -5.218, "r²SCAN+rVV10": -4.964, "RPBE": -4.559}, {"member": "θ-TaN(0001), with a full layer of NH in the places of the next N", "note": "Its own record lists a doubt. The search's lowest site opens no bond of the surface's caps. A separate start, with the atom inside one of the surface's bonds to H, ended with one N–H bond open, 0.17 eV higher in rev-vdW-DF2. That is only a local minimum, and other such structures, which can be far lower, weren't sought.", "rev-vdW-DF2": -2.631, "r²SCAN+rVV10": -2.65, "RPBE": -1.728}], "agreement": {"margin": 0.02, "all methods": {"on_each_member's_sign": {"agree": 2, "disagree": 0}, "on_each_pair's_order": {"agree": 1, "disagree": 0}}, "r²SCAN+rVV10 against rev-vdW-DF2": {"on_each_member's_sign": {"agree": 2, "disagree": 0}, "on_each_pair's_order": {"agree": 1, "disagree": 0}, "mean_difference": 0.117, "mean_absolute_difference_as_percent_of_the_mean_size": 3.5, "mean_absolute_difference_in_changes_between_members_as_percent_of_their_mean_size": 10.6}, "RPBE against rev-vdW-DF2": {"on_each_member's_sign": {"agree": 2, "disagree": 0}, "on_each_pair's_order": {"agree": 1, "disagree": 0}, "mean_difference": 0.781, "mean_absolute_difference_as_percent_of_the_mean_size": 19.9, "mean_absolute_difference_in_changes_between_members_as_percent_of_their_mean_size": 9.4}}}]}